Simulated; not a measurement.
{"formula": "CsRb2SrCl5", "space_group": "Immm", "property": "electric field gradients and quadrupole couplings", "method": {"name": "r²SCAN+rVV10", "program": "dft", "known_error": "In our tests on 74 crystals, 83 quadrupole couplings of various elements lay typically 10% from the measured ones, and within 25% four times in five, though small ones can be far off."}, "notes": ["The gradients are for atoms at rest. Vzz is the tensor's principal value of largest size. A coupling is the size of eQVzz/h, for the isotope's tabulated quadrupole moment Q (Stone, IAEA, INDC(NDS)-0833, 2021). A site's number counts its element's sites in the structure's order.", "The remaining notes are on the crystal's structure and ground state.", "The gap of a halide in r²SCAN+rVV10 is typically 25 to 35% too narrow, by our tests."], "caution": "Some of these results are doubtful; see the notes after them.", "values": {"sites": {"Cs": {"Vzz_1e21_V_per_m2": 3.09, "asymmetry": 0.99, "isotope": "133Cs", "quadrupole_coupling_size_MHz": 0.256, "highest_NQR_line_MHz": 0.049}, "Rb": {"Vzz_1e21_V_per_m2": -3.31, "asymmetry": 0.33, "isotope": "87Rb", "quadrupole_coupling_size_MHz": 10.7, "highest_NQR_line_MHz": 5.44}, "Sr": {"Vzz_1e21_V_per_m2": 1.99, "asymmetry": 0.31, "isotope": "87Sr", "quadrupole_coupling_size_MHz": 14.7, "highest_NQR_line_MHz": 2.42}, "Cl1": {"Vzz_1e21_V_per_m2": 0.5, "asymmetry": 0.95, "Vzz_axis": "along b", "isotope": "35Cl", "quadrupole_coupling_size_MHz": 0.978, "highest_NQR_line_MHz": 0.559}, "Cl2": {"Vzz_1e21_V_per_m2": -1.5, "asymmetry": 0.29, "Vzz_axis": "at 58° to its shortest bond (to Sr)", "isotope": "35Cl", "quadrupole_coupling_size_MHz": 2.96, "highest_NQR_line_MHz": 1.5}}}, "structure": {"cell": {"a": 5.452, "b": 7.701, "c": 15.797}, "sites": [["Cs", "2a", 0, 0, 0], ["Rb", "4j", 0.5, 0, 0.2935], ["Sr", "2c", 0.5, 0.5, 0], ["Cl", "2d", 0.5, 0, 0.5], ["Cl", "8l", 0, 0.2511, 0.3678]], "relaxed_in": "r²SCAN+rVV10", "starting_structure": "a calculated one from the Alexandria database"}, "ground_state": {"method": "r²SCAN+rVV10", "program": "dft", "energy_above_hull_meV_per_atom": 58, "magnetic_order": "none"}, "notes_on_the_results": {"notes": ["By Löwdin's projections, Cl1's p orbital along the axis of Vzz holds 1.84 electrons, and the two across it 1.85 each on average; Cl2's p orbital along the axis of Vzz holds 1.89 electrons, and the two across it 1.88 each on average. These counts move charge from anions to cations, so they compare only between sites with like neighbours, and to about 0.03 electron. In our tests an imbalance of under 0.2 electron followed the gradient poorly.", "Where the asymmetry is near 1, Vzz's sign and axis say little."]}, "run_times": {"this_property": ["r²SCAN+rVV10 single point with electric field gradients (9 atoms, 135 k-points): 24 s on 4 vCPUs (Intel Xeon).", "r²SCAN+rVV10 single point (9 atoms, 135 k-points): 36 s on 4 vCPUs (Intel Xeon).", "Together these used 4.0 vCPU-minutes."]}}